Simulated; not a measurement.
{"property": "formation energy and charge levels of a defect in a 2D semiconductor or insulator", "host": "monolayer TiS₃ (ZrSe₃ type)", "formula": "TiS3", "defect": "Cl on an outer site of S", "symbol": "Cl_S", "series": ["Atoms on an outer site of S, in monolayer TiS₃, with what is put in changing", "Monolayers with Cl on the site of an anion, with the host changing"], "method": "Plane-wave PAW DFT in our DFT code, on a free-standing monolayer that repeats only in its plane, with no symmetry and no vibrations. r²SCAN+rVV10 made 81 rough relaxations in a cell of 64 sites at one k-point, from different sites, remade bonds, random moves and net spins, and from the lowest neutral shapes among 120 relaxations in the learned potential PET-MAD and in another. r²SCAN+rVV10 relaxed the lowest few at each charge in the main cell of 192 sites at Γ, and HSE06, which has no dispersion here, relaxed the lowest few of those, and each charge's shape at the next. r²SCAN+rVV10 also tried HSE06's lowest. rev-vdW-DF2 relaxed only r²SCAN+rVV10's lowest, or failing that HSE06's. Each of these three functionals has its own lattice, which is held. Forces were brought under 0.025 eV/Å. The charges from −2 to +2 were tried. The screened hybrid is a single point on HSE06's structure. It is r²SCAN with a share of exact exchange that follows the sheet's calculated screening, from 8% at short range to 100% at long range. Spin–orbit coupling is only in the values that name it, which are single points with any moment along the normal. Each listed charge's lowest state in the main cell was tested by our DFT code's search for lower electronic states. A charged cell is corrected to a lone defect by our own form of the dielectric-slab correction (after Komsa and others, Phys. Rev. X 4, 031044), with r²SCAN+rVV10's static polarisabilities and the far atoms' potentials.", "lab_check_and_known_error": "This kind missed its lab check for levels, sites and ionisation energies, and passed it for the type of doping. The levels were measured by tunnelling in Mo and W dichalcogenides on substrates, while these sheets are free, and are themselves uncertain by 0.1 to 0.35 eV. With spin–orbit shifts added, HSE06's one-electron levels missed 21 measured depths by 0.30 eV on average (14% of the gap, against a mark of 10%), mostly by being shallower, and ordered 87% of clearly different pairs rightly. Its charge transition levels missed 12 by 0.29 eV (15%), the screened hybrid's by 0.27 (14%), and both ordered only 55% rightly. HSE06 had the measured type of doping in 24 of 26 cases, and the site, shape or spin in 10 of 14, some of them measured on thicker crystals, and two hosts' ionisation energies missed by 3% on average. Before doubtful measurements were set aside those were 25 of 29, 10 of 15 and, for three hosts, 6%. No formation energy was checked against a measurement. In r²SCAN+rVV10, and mostly in Mo and W dichalcogenides, a cell about twice as large moved formation energies and levels by 0.02 eV on average (under 1% of the mean energy or gap), though a shallow carrier's can move by 0.2. In that functional VASP repeated 49 formation energies to 0.02 eV on average (0.7% of their mean size), and 99 levels to under 0.01 eV (0.3% of the gap). In 59 cases from across this kind, a search with three times the starts found an HSE06 state that was over 0.1 eV lower (4% of a typical gap) at 10 of 195 charges, by up to 0.85 eV, though at none in a Mo or W dichalcogenide.", "definitions": "A defect counts as named while its guests stay near their sites and no other atom leaves its own by most of a bond. Other defects of the same atoms, such as swaps, weren't searched in full. Charge transition levels are thermodynamic, between the lowest shapes and spins found at each charge, and include the weakly screened energy of charging a sheet in vacuum. Of the band gaps, only the screened hybrid's and G₀W₀'s have that energy too, so a level just beyond another method's edge (a negative depth) can be inside a free sheet's gap. The screened hybrid's depths can be a few tenths of an eV too large, as its gap is mostly wider than G₀W₀'s and lacks spin–orbit coupling. A substrate or a dielectric would narrow the gap, and make donors and acceptors shallower. A carrier spreads over the cell if its mean weight on the outer half of the atoms is over 60% of that on all. A charge that is only such a carrier isn't counted, and a method that doesn't hold a charge has no value for its levels. A defect that is positive at mid-gap acts as a donor, and one that is negative as an acceptor, while a neutral one may still be a deep trap. There two charges are given where a level lies within 0.1 eV, and a neutral defect's spread carrier counts as given up. The screening length is 2π times the in-plane polarisability. One-electron levels are Kohn–Sham eigenvalues above that method's valence band, aligned by the far atoms with no charge correction. They're among the ten bands on either side of the last filled one, less those that spread over the cell. Without spin or spin–orbit coupling each holds two electrons. HSE06's solid reservoirs have r²SCAN+rVV10's cells, which are scaled to its own minimum unless they hold layers, chains or molecules. In a limit that is rich in one of the host's elements, the monolayer sets the other's, and no further compound is considered. A method in which the monolayer is unstable against its elements has no such limits. Heights count from the bent sheet, and nearest atoms are in Å from the defect's middle, with z along the normal. Moments are Hirshfeld's. A small v is a vacancy.", "notes": ["Cl_S(0) is counted, in r²SCAN+rVV10 and the runs that start from it, with another shape. There: One Cl lies 0.22 Å sideways from a site of S, with 2 Ti at 2.57 Å. From it, that site's other neighbours are 1 S at 2.53 Å.", "At the charge +2, r²SCAN+rVV10 didn't hold a further hole at the defect.", "At the charge -2, r²SCAN+rVV10 didn't hold a further electron at the defect."], "host_values": {"lattice_constants_Å": {"HSE06": [3.395, 5.007], "r²SCAN+rVV10": [3.401, 5.007], "rev-vdW-DF2": [3.396, 4.993]}, "bonds_in_HSE06_Å": {"S–S": [2.03], "Ti–S": [2.44, 2.47, 2.66]}, "band_gap_eV": {"HSE06": 1.09, "screened hybrid": 1.51, "r²SCAN+rVV10": 0.52, "rev-vdW-DF2": 0.3, "r²SCAN+rVV10 with spin–orbit coupling": 0.52, "G₀W₀ from r²SCAN, on HSE06's structure": 1.37}, "valence_band_from_the_vacuum_eV": {"HSE06": -5.76, "screened hybrid": -6.03, "r²SCAN+rVV10": -5.59, "rev-vdW-DF2": -5.58, "r²SCAN+rVV10 with spin–orbit coupling": -5.59}, "static_screening_length_in_r²SCAN+rVV10_Å": 69.6, "formation_energy_eV_per_formula_unit": {"HSE06": -4.48, "r²SCAN+rVV10": -4.47, "rev-vdW-DF2": -4.16}}, "formation_energy_when_neutral_eV": {"caution": "Some of these results are doubtful; see the notes after them.", "from Cl₂ gas and α-S": {"HSE06": 0.41, "r²SCAN+rVV10": 0.18, "rev-vdW-DF2": 0.0}, "on the two limits": "They are lower bounds, since a guest's own compounds with the host's elements may form first, which can raise them by several eV.", "Ti-rich, with Cl from Cl₂ gas": {"HSE06": -1.08, "r²SCAN+rVV10": -1.31, "rev-vdW-DF2": -1.38}, "S-rich, with Cl from Cl₂ gas": {"HSE06": 0.41, "r²SCAN+rVV10": 0.18, "rev-vdW-DF2": 0.0}, "notes_on_the_results": {"caution": ["In rev-vdW-DF2 a carrier spreads over the cell, unlike in HSE06. At the charge 0, r²SCAN+rVV10 has another shape or spin than HSE06, and rev-vdW-DF2 starts from that."]}}, "charge_with_the_Fermi_level_at_mid_gap": {"HSE06": "+1 or 0", "screened hybrid": "+1 or -1", "r²SCAN+rVV10": "+1 or 0 or -1", "rev-vdW-DF2": "+1 or -1"}, "charges_stable_within_the_gap": {"HSE06": [1, 0, -1], "screened hybrid": [1, 0, -1]}, "charge_transition_levels": [{"transition": "(+1/0)", "caution": "Some of these results are doubtful; see the notes after them.", "from_the_vacuum_eV": {"HSE06": -5.21, "screened hybrid": -5.26, "r²SCAN+rVV10": -5.41, "rev-vdW-DF2": -5.69, "r²SCAN+rVV10 with spin–orbit coupling": -5.41}, "above_the_valence_band_eV": {"HSE06": 0.56, "screened hybrid": 0.77, "r²SCAN+rVV10": 0.18, "rev-vdW-DF2": -0.11, "r²SCAN+rVV10 with spin–orbit coupling": 0.17}, "below_the_conduction_band_eV": {"HSE06": 0.54, "screened hybrid": 0.74, "r²SCAN+rVV10": 0.34, "rev-vdW-DF2": 0.41, "r²SCAN+rVV10 with spin–orbit coupling": 0.35}, "notes_on_the_results": {"caution": ["In rev-vdW-DF2 a carrier spreads over the cell, unlike in HSE06. At the charge 0, r²SCAN+rVV10 has another shape or spin than HSE06, and rev-vdW-DF2 starts from that."]}}, {"transition": "(0/-1)", "caution": "Some of these results are doubtful; see the notes after them.", "from_the_vacuum_eV": {"HSE06": -4.99, "screened hybrid": -5.22, "r²SCAN+rVV10": -5.28, "rev-vdW-DF2": -5.32, "r²SCAN+rVV10 with spin–orbit coupling": -5.28}, "above_the_valence_band_eV": {"HSE06": 0.77, "screened hybrid": 0.8, "r²SCAN+rVV10": 0.31, "rev-vdW-DF2": 0.26, "r²SCAN+rVV10 with spin–orbit coupling": 0.31}, "below_the_conduction_band_eV": {"HSE06": 0.32, "screened hybrid": 0.7, "r²SCAN+rVV10": 0.21, "rev-vdW-DF2": 0.04, "r²SCAN+rVV10 with spin–orbit coupling": 0.21}, "notes_on_the_results": {"caution": ["The defect overlaps its images, so this value depends on the cell's size. In r²SCAN+rVV10 it moves by +0.13 eV from Γ to the zone's boundary. In rev-vdW-DF2 a carrier spreads over the cell, unlike in HSE06. At the charge 0, r²SCAN+rVV10 has another shape or spin than HSE06, and rev-vdW-DF2 starts from that."]}}], "agreement_of_the_methods": "HSE06, r²SCAN+rVV10 and rev-vdW-DF2 disagree on the sign of the formation energy from the elements, and span 0.41 eV, or 100% of the largest. HSE06, screened hybrid, r²SCAN+rVV10 and rev-vdW-DF2 agree on its charge at mid-gap, though a level lies close to there. From the vacuum, the 4 functionals' (+1/0) levels span 0.48 eV, or 44% of HSE06's gap. From the vacuum, the 4 functionals' (0/-1) levels span 0.33 eV, or 30% of HSE06's gap.", "states": [{"charge": 1, "method": "HSE06", "net_spin_μB": 0, "structure": "One S lies 0.27 Å inwards and 1.02 Å sideways from a site of S, with 1 Cl at 2.02 Å and 2 Ti at 2.42 Å. One Cl lies 1.75 Å outwards and 1.00 Å sideways from a site of S, with 1 S at 2.02 Å. A site of S is empty, and around it Ti–Ti is 3.96 Å, against 3.40 Å in the perfect sheet. Those two sites are 2.03 Å apart, in one plane of atoms.", "Bader_charges_e": ["S -0.36", "Cl -0.24"], "one_electron_levels_in_the_gap_eV": {"HSE06": [], "r²SCAN+rVV10 with spin–orbit coupling": []}, "charge_correction_eV": 0.7, "nearest_atoms": ["S 0.00 -0.01 2.51", "Cl 0.00 0.01 4.53", "Ti -1.98 -0.01 1.11", "Ti 1.99 -0.01 1.12", "S 0.00 3.88 2.77", "S 0.00 -0.01 -0.36", "S 0.00 -3.89 2.77", "S 1.73 2.47 0.43", "S -1.72 2.47 0.43", "S 1.73 -2.48 0.42", "S -1.72 -2.48 0.42", "S -3.41 1.01 2.75", "S 3.42 1.01 2.75", "S -3.41 -1.02 2.75", "S 3.42 -1.02 2.75"], "next_states_found": [{"higher_by_eV": {"HSE06": 0.26}, "net_spin_μB": 0, "structure": "One S lies 0.75 Å inwards and 0.75 Å sideways from a site of S, with 1 S at 2.08 Å and 2 Ti at 2.34 and 2.75 Å. One Cl lies 0.06 Å outwards and 0.06 Å sideways from a site of S, with 2 Ti at 2.50 and 2.57 Å. Those two sites are 2.03 Å apart, in one plane of atoms."}]}, {"charge": 0, "method": "HSE06", "net_spin_μB": 1, "structure": "One S lies 0.29 Å inwards and 1.01 Å sideways from a site of S, with 1 Cl at 2.04 Å and 2 Ti at 2.41 Å. One Cl lies 1.75 Å outwards and 1.02 Å sideways from a site of S, with 1 S at 2.04 Å. A site of S is empty, and around it Ti–Ti is 3.99 Å, against 3.40 Å in the perfect sheet. Those two sites are 2.02 Å apart, in one plane of atoms.", "largest_moments_μB": ["Ti 0.46", "Ti 0.38"], "Bader_charges_e": ["S -0.37", "Cl -0.28"], "one_electron_levels_in_the_gap_eV": {"HSE06": ["0.34: up, filled, 69% on Ti, 30% on S"], "r²SCAN+rVV10 with spin–orbit coupling": ["0.40: empty"]}, "nearest_atoms": ["S -0.04 0.00 2.51", "Cl 0.04 0.00 4.55", "Ti 1.92 0.00 1.12", "Ti -2.07 0.00 1.21", "S -0.05 0.00 -0.34", "S -0.03 3.88 2.77", "S -0.03 -3.88 2.77", "S 1.70 2.48 0.43", "S 1.70 -2.48 0.43", "S -1.76 2.49 0.44", "S -1.76 -2.49 0.44", "S 3.37 1.01 2.75", "S 3.37 -1.01 2.75", "S -3.48 -1.01 2.87", "S -3.48 1.01 2.87"], "next_states_found": [{"higher_by_eV": {"HSE06": 0.15}, "net_spin_μB": 1, "structure": "One Cl lies 0.22 Å sideways from a site of S, with 2 Ti at 2.56 Å. From it, that site's other neighbours are 1 S at 2.51 Å."}, {"higher_by_eV": {"HSE06": 0.46}, "net_spin_μB": 1, "structure": "One Cl lies 0.08 Å inwards and 0.18 Å sideways from a site of S, with 2 Ti at 2.50 Å. From it, that site's other neighbours are 1 S at 2.66 Å. Of the host's atoms, these have drawn together: S–S from 2.98 to 2.15 Å. Of the host's atoms, these have drawn apart: S–S from 2.03 to 2.49 Å."}]}, {"charge": -1, "method": "HSE06", "net_spin_μB": 0, "structure": "One Cl lies 0.08 Å inwards and 0.18 Å sideways from a site of S, with 2 Ti at 2.50 Å. From it, that site's other neighbours are 1 S at 2.67 Å. Of the host's atoms, these have drawn together: S–S from 2.98 to 2.16 Å. Of the host's atoms, these have drawn apart: S–S from 2.03 to 2.48 Å.", "Bader_charges_e": ["Cl -0.59"], "one_electron_levels_in_the_gap_eV": {"HSE06": [], "r²SCAN+rVV10 with spin–orbit coupling": []}, "charge_correction_eV": 0.7, "nearest_atoms": ["Cl 0.00 0.00 2.73", "Ti -1.65 -1.30 1.38", "Ti 1.66 -1.30 1.38", "S 0.00 -2.67 2.70", "S 0.00 2.84 2.85", "S -1.70 1.31 0.44", "S 1.70 1.31 0.44", "S 3.34 -0.23 2.82", "S -3.34 -0.23 2.82", "S 0.00 -1.22 -0.42"]}], "lowest_neutral_shapes_of_the_search": [{"method": "r²SCAN+rVV10, roughly, in the small cell", "above_the_lowest_eV": 0.0, "net_spin_μB": 1, "structure": "One Cl lies 0.22 Å sideways from a site of S, with 2 Ti at 2.56 Å. From it, that site's other neighbours are 1 S at 2.53 Å."}, {"method": "r²SCAN+rVV10, roughly, in the small cell", "above_the_lowest_eV": 0.06, "net_spin_μB": 1, "structure": "One S lies 0.36 Å inwards and 1.00 Å sideways from a site of S, with 1 Cl at 2.06 Å and 2 Ti at 2.41 Å. One Cl lies 1.70 Å outwards and 0.97 Å sideways from a site of S, with 1 S at 2.06 Å. A site of S is empty, and around it Ti–Ti is 4.04 Å, against 3.40 Å in the perfect sheet. Those two sites are 2.03 Å apart, in one plane of atoms."}, {"method": "r²SCAN+rVV10, roughly, in the small cell", "above_the_lowest_eV": 0.23, "net_spin_μB": 1, "structure": "One Cl lies 1.98 Å outwards and 0.26 Å sideways from a site of S, with 1 S at 2.18 Å. From it, that site's other neighbours are 2 Ti at 4.05 Å."}, {"method": "r²SCAN+rVV10, roughly, in the small cell", "above_the_lowest_eV": 0.39, "net_spin_μB": 1, "structure": "One S lies 0.68 Å beyond the sheet's outer plane of atoms, in line with a site of S on the sheet's far side along the normal, with 1 S at 2.03 Å and 1 Ti at 2.44 Å. One Cl lies 0.12 Å inwards and 0.31 Å sideways from a site of S, with 2 Ti at 2.43 and 2.53 Å. A site of S is empty, and around it Ti–Ti is 3.69 Å, against 3.40 Å in the perfect sheet. Those two sites are 2.03 Å apart, in one plane of atoms."}], "run_times": ["r²SCAN+rVV10 single point in our DFT code (64 atoms): 19 s on 4 vCPUs (AMD EPYC).", "r²SCAN+rVV10 rough relaxations of the search, up to eight in turn, in our DFT code, 15 runs (64 atoms): 199 to 1,383 s each on 4 vCPUs (AMD EPYC 9755).", "relaxations with a learned potential, and not DFT (64 atoms): 7 s on one shared H100.", "relaxations with the learned potential PET-MAD, and not DFT (64 atoms): 313 s on 16 vCPUs (AMD EPYC).", "r²SCAN+rVV10 single point in our DFT code, 5 runs (192 atoms): 58 to 166 s each on 16 vCPUs (AMD EPYC, AMD EPYC 9755, Intel Xeon 6975P-C).", "r²SCAN+rVV10 relaxation in our DFT code, 11 runs (192 atoms): 187 to 764 s each on 16 vCPUs (AMD EPYC 9755, Intel Xeon 6975P-C).", "HSE06 single point in our DFT code (192 atoms): 14 s on one H200.", "HSE06 relaxation in our DFT code, 7 runs (192 atoms): 14 to 41 s each on one H100.", "HSE06 search for a lower electronic state in our DFT code, 3 runs (192 atoms): 53 to 60 s each on one H100.", "r²SCAN+rVV10 search for a lower electronic state in our DFT code, 4 runs (192 atoms): 478 to 973 s each on 16 vCPUs (AMD EPYC 9755).", "screened hybrid single point in our DFT code (192 atoms): 42 s on one H200.", "screened hybrid single point with a search for a lower electronic state in our DFT code, 3 runs (192 atoms): 54 to 129 s each on one H100.", "rev-vdW-DF2 single point in our DFT code (192 atoms): 39 s on 16 vCPUs (AMD EPYC).", "rev-vdW-DF2 relaxation with a search for a lower electronic state in our DFT code, 3 runs (192 atoms): 185 to 1,341 s each on 16 vCPUs (AMD EPYC 9755, Intel Xeon 6975P-C).", "r²SCAN+rVV10 spin–orbit single point in our DFT code (192 atoms): 20 s on one H200.", "r²SCAN+rVV10 spin–orbit single point with a search for a lower electronic state in our DFT code, 3 runs (192 atoms): 26 to 46 s each on one H100."]}